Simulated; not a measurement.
{"formula": "KMgF3", "space_group": "Pm-3m", "property": "the electronic and static permittivities, Born charges and optical vibrations at Γ", "method": {"name": "the dielectric response, starting from the crystal as relaxed in RPBE", "program": "our DFT code", "run_in": "RPBE", "as_run": ["Our DFT code calculated the response to a field and the vibrations at Γ by perturbation theory in RPBE, for the relaxed crystal."], "by_quantity": ["birefringence: RPBE, of the electrons alone, at long wavelengths; in size", "refractive index: RPBE, of the electrons alone, at long wavelengths"], "in_general": "Perturbation theory gives the electronic permittivity and, except in most magnets, the Born charges. Where it can't take the ground state's functional, another stands in. Harmonic vibrations give the ions' part. Against measurements, r²SCAN's electronic permittivity was typically 5% off (HSE06's 2%), at worst 31% high or 66% low, and the top frequency 3%. Across 120 crystals, r²SCAN's static permittivity was typically 4% off below 20, and 21% above. Our DFT code gives the electrons' response and force constants. A repeat uses VASP. Our own scripts take slopes where runs give only forces or Berry phases, impose symmetry and sum rules, find the modes, and apply Gonze and Lee's formulas."}, "notes": ["Our DFT code calculated the response to a field and the vibrations at Γ by perturbation theory in RPBE, for the relaxed crystal."], "values": {"electronic_permittivity": 2.02, "static_permittivity": 7.9, "refractive_index": 1.42, "birefringence": 0, "lowest_optical_vibration_at_Γ_in_cm⁻¹": 130, "highest_vibration_at_Γ_without_the_longitudinal_shift_in_cm⁻¹": 370, "highest_vibration_at_Γ_with_the_longitudinal_shift_in_cm⁻¹": 481}, "structure": {"cell": {"a": 4.138}, "sites": [["K", "1a", 0, 0, 0], ["Mg", "1b", 0.5, 0.5, 0.5], ["F", "3c", 0, 0.5, 0.5]], "relaxed_in": "RPBE", "starting_structure": "a measured one from the Crystallography Open Database"}, "notes_on_the_results": {"notes": ["Electronic permittivity ε∞, with the ions held: 2.02. Well below the gap and above the vibrations, the mean gives a refractive index of 1.420.", "Born charges in e, as means over directions: K +1.18, Mg +2.05, F −1.08 (principal values −1.32, −0.95 and −0.95).", "Static permittivity, with the ions free and the cell held: 7.86. Of the 5.84 that the ions add to the mean, 3.47 comes from the vibration at 130 cm⁻¹ (kinetic energy 66% K and 29% F), 1.76 from that at 274 cm⁻¹ (57% Mg and 42% F) and 0.61 from that at 370 cm⁻¹ (82% F and 18% Mg). The polar vibrations' mean frequency, weighted by what each adds and taken over inverse squares, is 158 cm⁻¹.", "Optical vibrations at Γ, without the longitudinal shift, in cm⁻¹: 130* (×3), 178 (×3), 274* (×3), 370* (×3). Those marked * are infrared-active. The lowest one's kinetic energy is 66% K and 29% F, and the highest one's 82% F and 18% Mg. With the field that a long polar wave brings, the highest frequency in any direction is 481 cm⁻¹, and that vibration's kinetic energy is 49% Mg and 48% F."]}, "run_times": {"this_calculation": ["Our DFT code, RPBE DFPT Γ-point phonons, permittivity and Born charges with their ground state (5 atoms, 128 k-points): 9 s on 4 vCPUs (AMD EPYC)."]}}